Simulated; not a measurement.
{"property": "XPS core-level shifts at a defect", "host": "In₀.₅Ga₀.₅As, with In and Ga in alternate (001) planes (the real alloy is mostly random)", "formula": "InGaAs2", "space_group": "P-4m2", "defect": "Si on a site of In next to a vacancy of In", "symbol": "Si_In–v_In(-2)", "charge": -2, "series": ["Core-level shifts of Si in In₀.₅Ga₀.₅As, with In and Ga in alternate (001) planes (the real alloy is mostly random)", "Core-level shifts of the host's atoms around a guest on a site of In next to a vacancy of In in In₀.₅Ga₀.₅As, with In and Ga in alternate (001) planes (the real alloy is mostly random)"], "method": "Every value is calculated by DFT, and not measured, in the plane-wave PAW program VASP 6.6.1. The cell has 216 sites, on a lattice from r²SCAN in our DFT code, with one mean-value k-point, a cutoff of 410 eV, a finer grid for the density than usual and the PAW files As_GW, Ga_GW, In and Si_GW. The start is the lowest state of this charge in an earlier search of many sites, shapes and spins, in r²SCAN and HSE06. Its relaxation is in the meta-GGA r²SCAN, as a closed shell. That state's bonds, charges and core levels are used to choose at most three atoms, within 5.5 Å of the defect. On that structure, r²SCAN, the screened hybrid HSE06 and the GGA PBEsol give each one's binding energy as the difference of two total energies (ΔSCF), without and with a whole core hole. Its electron leaves the cell, the valence electrons relax, and the atoms and the other core electrons are held. The hole has no spin, and there is no spin–orbit coupling. Such an energy holds a constant of the PAW file, so only its shift is given, from a reference in the same supercell. Our own code aligns each cell with the perfect one by its far atoms' core levels, and takes out the potential of a charged defect's images, as Kumagai and Oba's point charges (Phys. Rev. B 89, 195205) in the crystal's calculated static permittivity. Bader charges are from critic2, with the smooth valence density summed in the whole density's basins, so they can differ from all-electron ones. The warm-ups start from neutral atoms' density, which in a charged cell draws a harmless warning from VASP's mixer (BRMIX).", "definitions": "A positive shift is to a higher binding energy. It's that between two peaks of one sample, with one Fermi level, in the limit of few defects. A defect that moves the Fermi level also moves all the peaks together, which isn't counted. A charged defect's own potential is counted, with no screening by free carriers or by a nearby defect of the other sign. The initial-state part is from the Kohn–Sham core level in the ground state, and the screening part is the rest, which is negative where the electrons screen the hole better than at the reference. The final state is the one that an SCF with a closed shell reached, and there are no satellites, widths or intensities. Few atoms lie beside a dilute defect, so a shift doesn't show that its peak could be seen. A small v is a vacancy.", "lab_check": "This method missed its lab check, whose mark was a mean miss of 25%. On 36 shifts of a host's atom with one or two known bonds changed, r²SCAN's mean miss was 0.63 eV, or 56% of the measured shifts' mean size (59% in HSE06 and 52% in PBEsol). Of the 34 that were measured at 0.3 eV or more, it gave 33 the right sign and 1 almost no shift, but it gave the smaller shift of Si–H in silicon the wrong sign. All are lines of O, C, Si, Ge or As, so no metal's line was checked, and none was measured at a lone defect in a bulk crystal. They are of the same bond at a surface, at an interface or in a film, where its strain, screening and charge differ. Our shift was too large in 13 of the 14 where our defect was charged (mostly O–H), and too small in 15 of the 22 where it was neutral. On 6 shifts between two forms of a guest, mostly in heavily doped or implanted samples, r²SCAN's mean miss was 2.55 eV (89%), with every sign right. Most of that miss is from two shifts in SiO₂ between forms of opposite charge, which it made about 2.5 times too large.", "known_error": "In our tests in r²SCAN, a cell about twice as large moved 35 shifts at 16 charged defects by a mean 0.02 eV (1.5% of their mean size) and at most 0.08, and 12 shifts at 6 neutral ones by a mean 0.04 eV (6%) and at most 0.15, at a deep defect in silicon. A cutoff of 600 eV with harder PAW files for the light elements moved 20 shifts by a mean 0.01 eV (0.7%). Like atoms' core levels in the perfect cells differ by up to 0.04 eV, and mostly by under 0.01, so a shift of under 0.1 eV means little. Searching 61 defects again, with three times the random moves, found a lower state at 7 of their 183 stable charges (4%).", "notes": ["With one k-point, atoms that should be alike beside a deep defect in silicon can differ in their places and shifts, and the most shifted of them is the one given. This host's narrow gap probably gives it the same error.", "In our tests on a few gas molecules, the frozen core of this PAW file for Si made Si 2p shifts about 10% larger than all-electron ΔSCF's in PySCF with bonds to F or Cl, and about 20% with bonds to O.", "This PAW file for As freezes the shallow 3d shell that holds the hole, which can put its shifts off, above all beside O or F. "], "lines": [{"line": "Si 2p", "atom": "Si1", "which": "the defect's own Si", "neighbours_in_r²SCAN": "4 As at 2.39 to 2.43 Å", "Bader_charge_in_r²SCAN_e": 1.01, "against": "the line of Si_Ga(+1) in the same crystal", "shift_eV": {"r²SCAN": -0.89, "HSE06": -0.91, "PBEsol": -0.83}, "agreement_between_methods": "The three methods agree on the sign. They span 0.08 eV, or 9% of their mean size.", "parts_in_r²SCAN_eV": {"initial_state": -0.89, "screening": 0.0}, "alignment_and_images_included_in_r²SCAN_eV": -0.52, "reference_sites_in_r²SCAN": [{"neighbours": "4 As at 2.40 Å", "Bader_charge_e": 1.15}]}, {"line": "As 3d", "atom": "As5", "which": "the As whose bonds the defect changes most, or one of several such, which is on or near a site of its own, 2.4 Å from the nearest part of the defect", "neighbours_in_r²SCAN": "1 Si at 2.39 Å and 2 Ga at 2.51 to 2.52 Å", "Bader_charge_in_r²SCAN_e": -0.56, "against": "the line of As in the perfect crystal", "shift_eV": {"r²SCAN": -0.5, "HSE06": -0.52, "PBEsol": -0.47}, "agreement_between_methods": "The three methods agree on the sign. They span 0.05 eV, or 10% of their mean size.", "parts_in_r²SCAN_eV": {"initial_state": -0.53, "screening": 0.03}, "alignment_and_images_included_in_r²SCAN_eV": -0.36, "reference_sites_in_r²SCAN": [{"neighbours": "2 Ga at 2.48 Å and 2 In at 2.63 Å", "Bader_charge_e": -0.69}]}, {"line": "As 3d", "atom": "As4", "which": "of the As at and around the defect, the one with the largest initial-state shift, which is on or near a site of its own, 2.2 Å from the nearest part of the defect", "neighbours_in_r²SCAN": "2 Ga at 2.45 Å and 1 In at 2.61 Å", "Bader_charge_in_r²SCAN_e": -0.54, "against": "the line of As in the perfect crystal", "shift_eV": {"r²SCAN": -0.95, "HSE06": -0.98, "PBEsol": -0.86}, "agreement_between_methods": "The three methods agree on the sign. They span 0.12 eV, or 13% of their mean size.", "parts_in_r²SCAN_eV": {"initial_state": -0.93, "screening": -0.02}, "alignment_and_images_included_in_r²SCAN_eV": -0.35, "reference_sites_in_r²SCAN": [{"neighbours": "2 Ga at 2.48 Å and 2 In at 2.63 Å", "Bader_charge_e": -0.69}]}], "structure_in_r²SCAN": {"shape": "One Si lies on a 4-fold site of In, with 4 As at 2.39 to 2.43 Å. A 4-fold site of In is empty, 4.09 Å from the Si.", "largest_force_eV_per_Å": 0.03, "triplet_above_the_closed_shell_at_this_structure_and_k_point_eV": 1.09, "nearest_and_most_shifted_atoms": {"columns": "atom, x, y and z (Å from the defect's middle), Bader charge (e), and initial-state shift (eV; As 3d, Ga 2p, In 3d and Si 2p) from its own site in the perfect crystal, or for one of the defect's own atoms from its reference. The initial-state shifts of Ga and In are rough here, with the d shell frozen, which has moved them by up to 0.6 eV, or more than their size", "rows": ["Si1 2.046 0.000 -0.032 +1.01 -0.89", "As2 -2.081 1.702 1.407 -0.50 -0.88", "As3 -2.084 -1.709 1.432 -0.51 -0.91", "As4 -3.761 0.008 -1.381 -0.54 -0.93", "As5 -0.029 0.006 -1.210 -0.56 -0.53", "As6 2.075 1.891 1.490 -0.75 -0.03", "As7 2.073 -1.890 1.492 -0.76 -0.02", "As8 4.030 -0.001 -1.436 -0.76 +0.09", "Ga9 0.068 -1.960 -2.784 +0.65 -0.38", "Ga10 0.071 1.963 -2.786 +0.65 -0.39", "Ga11 -0.132 1.995 2.851 +0.63 -0.42", "Ga12 -0.132 -2.010 2.863 +0.63 -0.42", "In13 -6.010 0.002 -0.048 +0.68 -0.50", "In14 -2.063 -3.975 0.134 +0.68 -0.52", "In15 -2.064 3.978 0.126 +0.67 -0.53", "Ga16 -4.116 -1.938 -2.832 +0.64 -0.58", "Ga17 -4.002 2.057 2.902 +0.64 -0.60", "Ga18 -4.116 1.942 -2.838 +0.64 -0.59", "Ga19 -4.003 -2.076 2.914 +0.64 -0.61"]}, "references": {"Si_Ga(+1)": "One Si lies on a 4-fold site of Ga, with 4 As at 2.40 Å."}, "primitive_cell_Å": ["4.1530 0.0000 0.0000", "0.0000 4.1530 0.0000", "0.0000 0.0000 5.9224"], "supercell_matrix": [[3, -3, 0], [3, 3, 0], [0, 0, 3]], "nearest_image_Å": 17.6}, "run_times": ["r²SCAN relaxation in VASP, with core levels and a triplet's single point, 2 runs (215 to 216 atoms): 2,156 to 2,550 s each on 16 vCPUs (AMD EPYC).", "r²SCAN relaxation of the perfect cell in VASP, with core levels (216 atoms): 1,506 s on 16 vCPUs (AMD EPYC).", "r²SCAN single point in VASP, and its Bader charges in critic2, 3 runs (215 to 216 atoms): 921 to 1,067 s each on 16 vCPUs (AMD EPYC, Intel Xeon).", "r²SCAN single points without a core hole and with each, in VASP, from a semilocal warm-up, 3 runs (215 to 216 atoms): 1,099 to 3,039 s each on 16 vCPUs (AMD EPYC, Intel Xeon).", "HSE06 single point without a core hole, in VASP, from a semilocal warm-up, 3 runs (215 to 216 atoms): 2,201 to 3,449 s each on 16 vCPUs (AMD EPYC).", "HSE06 single point with a core hole, in VASP, from a semilocal warm-up, 5 runs (215 to 216 atoms): 1,903 to 3,564 s each on 16 vCPUs (AMD EPYC, Intel Xeon).", "PBEsol single points without a core hole and with each, in VASP, from a semilocal warm-up, 3 runs (215 to 216 atoms): 927 to 1,661 s each on 16 vCPUs (AMD EPYC).", "PBEsol single point without a core hole, in VASP, from a semilocal warm-up (216 atoms): 262 s on 16 vCPUs (AMD EPYC)."]}